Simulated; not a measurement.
{"formula": "CeAgH2Br8", "space_group": "P-1", "property": "relaxed structure and formation energy", "method": {"name": "r²SCAN+rVV10", "program": "dft", "known_error": "On molecular and organic crystals with hydrogen in our tests, none with a Hubbard U, it put 14 formation energies 0.1 eV per atom below their measured enthalpies, and made volumes 5% too small, on average. Its competing phases and elements may have used any of our builds. Put on one zero, their energies agreed within 0.13 meV per atom in nine of ten, but about one magnetic run in fifty ended in another state."}, "notes": ["The hull is built from a list of measured and predicted phases of these elements, in the same method. Most of those were relaxed by a learned potential and then loosely by DFT, which in a few left the potential's cell as it was.", "In our tests the cohesive energies of 22 transition metals missed by 0.4 eV per atom on average, and a compound carries its elements' errors in proportion.", "A label such as Br1 counts that element's sites, in the structure's order.", "Through its 6 Br, Ag shares edges with 2 Ce. Through its 6 Br, Ce shares edges with 2 Ag.", "The formation energy is relative to fcc Ag, fcc Ce, H₂ molecules and solid Br₂.", "Our list of phases has no other structure of this formula, so none was compared.", "r²SCAN leaves the 4f electron of trivalent Ce at the Fermi level, which can make an insulator a metal. A partly filled 4f shell has several states in r²SCAN, and a calculation can end in one that is up to 0.1 eV per atom above the lowest.", "Its gap is called direct or indirect in the zone of the magnetic cell, which is twice as large as the crystal's primitive cell and folds its bands.", "r²SCAN+rVV10 can choose the wrong magnetic order, or give one to a crystal that really has none."], "caution": "Some of these results are doubtful; see the notes after them.", "structure": {"cell": {"a": 6.776, "b": 7.582, "c": 7.009, "alpha": 89.92, "beta": 96.46, "gamma": 106.8}, "sites": [["Ag", "1a", 0, 0, 0], ["Ce", "1c", 0, 0.5, 0], ["H", "2i", 0.2659, 0.8817, 0.3832], ["Br", "2i", 0.2509, 0.8313, 0.8712], ["Br", "2i", 0.2402, 0.5621, 0.3493], ["Br", "2i", 0.2514, 0.2993, 0.8704], ["Br", "2i", 0.2677, 0.0735, 0.3849]], "relaxed_in": "r²SCAN+rVV10", "before_relaxation": {"source": "a calculated one from the Alexandria database", "space_group": "P-1", "cell": {"a": 7.22, "b": 7.704, "c": 7.709, "alpha": 92.45, "beta": 93.6, "gamma": 106.66}, "sites": [["Ag", "1a", 0, 0, 0], ["Ce", "1c", 0, 0.5, 0], ["H", "2i", 0.2666, 0.8898, 0.349], ["Br", "2i", 0.2281, 0.8223, 0.8655], ["Br", "2i", 0.232, 0.5817, 0.3072], ["Br", "2i", 0.2335, 0.2912, 0.8722], ["Br", "2i", 0.2742, 0.0824, 0.3594]]}}, "values": {"formation_energy_eV_per_atom": -0.867, "energy_above_hull_meV_per_atom": 30, "cohesive_energy_eV_per_atom": 2.87, "band_gap_eV": 0.37, "gap_is_direct": false, "least_direct_gap_eV": 0.41, "density_g_per_cm3": 4.31, "volume_Å3_per_atom": 28.53, "magnetic_order": "antiferromagnetic", "kind_of_order_is_decided_in_this_method": true, "net_moment_μB_per_formula_unit": 0.0, "dimensions_of_bonding": 1, "is_polar": false, "nearest_neighbours_Å": {"H–Br": 1.45, "Ag–Br": 2.64, "Ce–Br": 2.74}, "neighbours": {"Ag": "6 Br (4 at 2.64 and 2 at 3.03 Å) [AgBr₆ octahedron, uneven bonds, angles 84 to 96°]", "Ce": "6 Br (2 at 2.74 and 4 at 2.81 Å) [CeBr₆ octahedron]", "H": "1 Br at 1.45 Å, facing 1 Br at 2.39 Å (Br–H···Br 174°)", "Br1 and Br3": "1 Ag at 2.64 Å and 1 Ce at 2.81 Å", "Br2": "1 H at 2.39 Å (bonded to another atom) and 1 Ce at 2.74 Å", "Br4": "1 H at 1.45 Å and 1 Ag at 3.03 Å"}, "shortest_distances_of_other_pairs_Å": {"Ag–Ce": 3.79}, "lowest_mixture_of_other_formulas": [{"formula": "CeBr4", "space_group": "I4_1/a", "share_of_atoms": 0.417, "formation_energy_eV_per_atom": -1.754, "structure_is_by_analogy": true}, {"formula": "HBr", "space_group": "Cmc2_1", "share_of_atoms": 0.333, "formation_energy_eV_per_atom": -0.264, "structure_is_from": "the Materials Project"}, {"formula": "Ag3Br4", "space_group": "C2/m", "share_of_atoms": 0.194, "formation_energy_eV_per_atom": -0.397, "structure_is_by_analogy": true}, {"formula": "Br2", "share_of_atoms": 0.056}], "energy_above_that_mixture_meV_per_atom": 30}, "notes_on_the_results": {"notes": ["DFT reaches this structure both by itself and after a learned potential has taken the relaxation's first steps. No distortion of lower symmetry was looked for, except any that an order of spins or orbitals brings, so the crystal may be unstable against one.", "The strongest bonds, judged by their lengths, form chains, and the shortest contact between those is H–Br at 3.31 Å. Between atoms other than H it is Br–Br at 3.79 Å.", "In r²SCAN+rVV10, a gap as narrow as this crystal's is often half the real one, or less.", "Its Ce comes out tetravalent, with no moment, which is doubtful in a compound without N, O, F or Cl: in our tests Ce was trivalent in all 30 such compounds that had a gap and a measured structure, though most of their formulas ask for that. So the real crystal, if it exists, may have moments on Ce, and then a narrower gap or none, whatever the method's usual error."]}, "run_times": {"relaxation_and_ground_state": ["The learned potential PET-MAD, first guess at the structure, which DFT may not use (12 atoms): 11 s on 4 vCPUs (AMD EPYC).", "r²SCAN+rVV10 single point, 22 runs: from 7 s (12 atoms, 72 k-points, spin-polarised, light settings) to 55 s (12 atoms, 80 k-points, spin-polarised, light settings) on 16 vCPUs, summing to 8.2 min.", "r²SCAN+rVV10 relaxation, 6 runs (spin-polarised): from 13 s (12 atoms, 48 k-points, 2 steps) to 92 s (24 atoms, 60 k-points, 6 steps) on 16 vCPUs (Intel Xeon), summing to 4.9 min.", "r²SCAN+rVV10 single point with band energies, 3 runs (24 atoms, 60 k-points, spin-polarised): from 69 s (bands at 15 k-points) to 87 s (bands at 129 k-points) on 16 vCPUs, summing to 3.8 min.", "Together these used 4.5 vCPU-hours."]}}